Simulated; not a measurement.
{"formula": "Cr2CoIr8", "space_group": "C2/m", "property": "Bader charges", "method": {"name": "r²SCAN, with Bader's analysis of the density", "program": "our DFT code", "known_error": "In our tests on over 100 crystals, our DFT code's and VASP's mean charges of an element differed by 0.01 e in the median, and by about 0.3 e at most, in perchlorates, where our DFT code's match a calculation with all the electrons."}, "notes": ["Sites are numbered by element in the order of the structure's list, and are given only where an element's atoms differ by 0.05 e or more.", "A Bader charge is not an oxidation state: in a salt it's usually smaller, and in an alloy it also counts how the atoms share the space.", "Our own script averages the atoms' charges, and gives any maximum of the density on a bond between two like atoms of a non-metal or metalloid to those atoms.", "Electrons between the atoms, as in an electride, count as an atom's unless the density has a maximum there.", "The values leave out spin–orbit coupling.", "The remaining notes are on the crystal's structure and ground state.", "r²SCAN puts the magnetic metals Cr, Fe and Co too low in energy beside many of their compounds, so one that has been made can seem unstable, most of all where that element is among its competing phases.", "r²SCAN can give a metal moments that are too large, or that the real one lacks, and can choose the wrong order."], "structure": {"cell": {"a": 13.678, "b": 3.806, "c": 6.002, "beta": 105.19}, "sites": [["Cr", "4i", 0.2704, 0, 0.3595], ["Co", "2a", 0, 0, 0], ["Ir", "4i", 0.0938, 0, 0.4555], ["Ir", "4i", 0.1816, 0, 0.9068], ["Ir", "4i", 0.3613, 0, 0.8136], ["Ir", "4i", 0.4545, 0, 0.2706]], "relaxed_in": "r²SCAN", "starting_structure": "a calculated one from the Alexandria database"}, "values": {"mean_charges_e": {"Cr": 1.04, "Co": 0.58, "Ir": -0.33}, "charges_of_unlike_sites_e": {"Ir1": -0.37, "Ir2": -0.33, "Ir3": -0.4, "Ir4": -0.23}, "mean_basin_volumes_Å3": {"Cr": 9.0, "Co": 9.5, "Ir": 15.4}}, "ground_state": {"method": "r²SCAN", "program": "our DFT code", "energy_above_hull_meV_per_atom": 75, "magnetic_order": "antiferromagnetic"}, "run_times": {"this_property": ["Our DFT code, r²SCAN single point with Bader charges (22 atoms, 294 k-points, spin-polarised): 3.1 min on 16 vCPUs (AMD EPYC)."]}}